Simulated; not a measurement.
{"formula": "ZrTi3Se8", "space_group": "R-3m", "property": "plasma frequency and Fermi velocity", "method": {"name": "r²SCAN+rVV10", "program": "The DFT code and BoltzTraP2 26.3.1", "known_error": "In our tests on 28 metals, its plasma frequencies missed the measured ones by 13% in the median and were mostly too high, most of all in the magnets Fe and FeSn, at 1.7 and 2.6 times the measured."}, "notes": ["BoltzTraP2 interpolated the bands from 4227 irreducible k-points. The sums over the Fermi surface are at 300 K, without spin–orbit coupling. The plasma frequency is Drude's, unscreened. All electrons are taken to have one mean free path λ, which isn't calculated. Correlations that make electrons heavier are left out."], "caution": "Some of these results are doubtful; see the notes after them.", "values": {"plasma_frequency_eV": 0.89, "rms_fermi_velocity_1e5_m_per_s": 2.54, "resistivity_times_mean_free_path_1e-16_ohm_m2": 182, "lowest_plasma_frequency_eV": 0.36, "highest_plasma_frequency_eV": 1.06, "resistivity_times_mean_free_path_along_best_axis_1e-16_ohm_m2": 134, "resistivity_times_mean_free_path_along_worst_axis_1e-16_ohm_m2": 638}, "structure": {"cell": {"a": 7.22, "c": 18.859}, "sites": [["Zr", "3a", 0, 0, 0], ["Ti", "9e", 0.5, 0, 0], ["Se", "6c", 0, 0, 0.2539], ["Se", "18h", 0.1605, 0.8395, 0.5848]], "relaxed_in": "r²SCAN+rVV10", "starting_structure": "a calculated one from the Alexandria database"}, "ground_state": {"method": "r²SCAN+rVV10", "program": "dft", "energy_above_hull_meV_per_atom": 26, "magnetic_order": "none"}, "notes_on_the_results": {"notes": ["The plasma frequency is 1.06 eV in the ab plane and 0.36 along c, with a root mean square of 0.89. On their own k-mesh, these sums have 0.11 states per eV and atom at the Fermi level.", "The resistivity times λ is 134 × 10⁻¹⁶ Ω m² in the ab plane and 638 along c, with a harmonic mean of 182.", "In this method it has few carriers, whose number rests on a slight overlap of the bands, so these figures are only rough.", "The remaining notes are on the crystal's structure and ground state.", "The crystal's relaxation began in space group C2/m with 12 atoms in the primitive cell, and ended within 0.03 Å of the higher symmetry of space group R-3m.", "The ground state's bands, in r²SCAN+rVV10, touch or overlap only slightly, and that functional can close a real gap."]}, "run_times": {"this_property": ["r²SCAN+rVV10 single point with band energies, 12 runs (12 atoms, 180 k-points): from 16 s (bands at 82 k-points) to 64 s (bands at 1,409 k-points) on 16 vCPUs (AMD EPYC), summing to 7.1 min.", "BoltzTraP2, band interpolation and Boltzmann transport, 4 runs (12 atoms, 6 bands): from 2 s (82 irreducible k-points) to 11 s (1,459 irreducible k-points) on 4 vCPUs (AMD EPYC), summing to 19 s.", "BoltzTraP2, band interpolation and Boltzmann transport (12 atoms, 6 bands, 4,227 irreducible k-points): 54 s on 32 vCPUs (AMD EPYC).", "Together these used 2.4 vCPU-hours."]}}